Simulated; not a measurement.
{"formula": "VWB2", "space_group": "Amm2", "property": "relaxed structure and formation energy", "method": {"name": "r²SCAN", "program": "our DFT code", "known_error": "On alloys and other crystals with few anions or none in our tests, it missed measured formation enthalpies by 0.05 eV per atom and volumes by 1.5% on average. Its competing phases and elements may have used one too. Put on one zero, their energies agreed within 0.13 meV per atom in nine of ten, but about one magnetic run in fifty ended in another state."}, "notes": ["A learned potential took the relaxation's first steps, and DFT finished it. No distortion of lower symmetry was looked for, except any that an order of spins or orbitals brings, so the crystal may be unstable against one.", "The values with spin–orbit coupling rest on a further run, with no atom moved. All the others leave it out. In our tests on six compounds, our DFT code and VASP differed by 0.01 eV per atom on average in the coupling's effect on the formation energy.", "The hull is built from a list of measured and predicted phases of these elements, in the same method. Most of those were relaxed by a learned potential and then loosely by DFT, which in a few left the potential's cell as it was.", "In our tests the cohesive energies of 22 transition metals missed by 0.4 eV per atom on average, and a compound carries its elements' errors in proportion.", "The states at the Fermi level are averaged over about 0.1 eV.", "A label such as B1 counts that element's sites, in the structure's order.", "The formation energy is relative to bcc V, bcc W and α-rhombohedral B.", "Our list of phases has no other structure of this formula, so none was compared."], "values": {"formation_energy_eV_per_atom": -0.699, "energy_above_hull_meV_per_atom": 0, "cohesive_energy_eV_per_atom": 6.95, "band_gap_eV": 0.0, "states_at_fermi_level_per_eV_per_atom": 0.42, "unenhanced_sommerfeld_coefficient_mJ_per_K2_per_mol_of_atoms": 1.0, "density_g_per_cm3": 11.02, "volume_Å3_per_atom": 9.66, "magnetic_order": "none", "formation_energy_with_spin_orbit_eV_per_atom": -0.686, "band_gap_with_spin_orbit_eV": 0.0, "states_at_fermi_level_with_spin_orbit_per_eV_per_atom": 0.42, "dimensions_of_bonding": 3, "is_polar": true, "nearest_neighbours_Å": {"B–B": 1.82, "V–B": 2.26, "W–B": 2.29}, "neighbours": {"V": "7 B (4 at 2.26, 2 at 2.28 and 1 at 2.45 Å), 6 W (4 at 2.76 and 2 at 2.84 Å) and 4 V (2 at 3.03 and 2 at 3.11 Å)", "W": "7 B (4 at 2.29, 2 at 2.34 and 1 at 2.36 Å), 6 V (4 at 2.76 and 2 at 2.84 Å) and 4 W (2 at 3.03 and 2 at 3.11 Å)", "B1": "2 B at 1.82 Å (112° apart), 3 V (2 at 2.28 and 1 at 2.45 Å) and 4 W at 2.29 Å", "B2": "2 B at 1.82 Å (112° apart), 4 V at 2.26 Å and 3 W (2 at 2.34 and 1 at 2.36 Å)"}, "lowest_mixture_of_other_formulas": [{"formula": "V5W3B8", "space_group": "Amm2", "share_of_atoms": 0.667, "formation_energy_eV_per_atom": -0.761, "structure_is_from": "our own calculations"}, {"formula": "VW3B4", "space_group": "Pmm2", "share_of_atoms": 0.333, "formation_energy_eV_per_atom": -0.532, "structure_is_by_analogy": true}], "energy_above_that_mixture_meV_per_atom": -14}, "structure": {"cell": {"a": 3.026, "b": 3.106, "c": 8.222}, "sites": [["V", "2a", 0, 0, 0], ["W", "2b", 0.5, 0, 0.292], ["B", "2a", 0, 0, 0.7026], ["B", "2b", 0.5, 0, 0.5786]], "relaxed_in": "r²SCAN", "before_relaxation": {"source": "a guess, made by putting other elements into another crystal's structure, and relaxing or resizing it with learned potentials", "space_group": "Amm2", "cell": {"a": 3.03, "b": 3.105, "c": 8.222}, "sites": [["V", "2a", 0, 0, 0], ["W", "2b", 0.5, 0, 0.2927], ["B", "2a", 0, 0, 0.7029], ["B", "2b", 0.5, 0, 0.5789]]}}, "notes_on_the_results": {"notes": ["The relaxed crystal is itself among the listed phases, one built by analogy with a form of NbWB₂.", "No lower state came from starting with parallel or opposed spins."]}, "run_times": {"relaxation_and_ground_state": ["The learned potential PET-OMat, first guess at the structure, which DFT may not use (4 atoms): 9 s on 4 vCPUs (Intel Xeon).", "Our DFT code, r²SCAN single point, 11 runs: from 8 s (4 atoms, 216 k-points, spin-polarised) to 37 s (8 atoms, 486 k-points, spin-polarised, light settings) on 4 vCPUs (AMD EPYC), summing to 2.6 min.", "Our DFT code, r²SCAN relaxation (4 atoms, 972 k-points, 5 steps): 17 s on 4 vCPUs (AMD EPYC).", "Our DFT code, r²SCAN relaxation (4 atoms, 5,400 k-points, 6 steps): 16 s on 16 vCPUs (AMD EPYC).", "Our DFT code, r²SCAN single point with band energies (4 atoms, 1,200 k-points, bands at 830 k-points): 18 s on 4 vCPUs (AMD EPYC).", "Our DFT code, r²SCAN single point with density of states (4 atoms, 4,000 k-points): 40 s on 4 vCPUs (AMD EPYC).", "Our DFT code, r²SCAN+SOC single point with density of states (4 atoms, 4,000 k-points): 23 s on 16 vCPUs (AMD EPYC).", "Together these used 26 vCPU-minutes."]}}